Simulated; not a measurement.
{"formula": "WMoS4", "space_group": "P-6m2", "property": "shifts of the vibrations at Γ with pressure", "method": {"name": "harmonic modes at Γ, from force constants by displacements in r²SCAN+rVV10, in cells with 2% less and more volume, with the shape and atoms relaxed", "program": "The DFT code, with our own scripts for the modes and their slopes", "known_error": "In our tests on 14 insulators without moments, half of 62 measured slopes, all under 10 cm⁻¹ per GPa, were met within 0.4, and nine in ten within 1.1."}, "notes": ["A Grüneisen parameter is −d ln ν/d ln V, and a slope is that times the frequency over the bulk modulus, both at zero pressure and 0 K.", "Under 50 cm⁻¹ neither a Grüneisen parameter nor a slope counts as a value, since a small error in the forces can change them much.", "In our tests, two codes' Grüneisen parameters differed by up to 0.15 for lines above 170 cm⁻¹, and mostly by up to 0.4 for those from 90 to 150, and none under 90 was compared. For a line near 90 cm⁻¹ that pressure softens fast, they were −5.9 and −4.4.", "Polar modes are taken at their transverse frequencies.", "The values leave out spin–orbit coupling."], "caution": "The crystal's structure or ground state is in some doubt; see the notes after the results.", "structure": {"cell": {"a": 3.171, "c": 12.464}, "sites": [["W", "1a", 0, 0, 0], ["Mo", "1d", "1/3", "2/3", 0.5], ["S", "2g", 0, 0, 0.3751], ["S", "2h", "1/3", "2/3", 0.1253]], "relaxed_in": "r²SCAN+rVV10", "starting_structure": "a calculated one from the Alexandria database"}, "values": {"highest_mode_slope_cm-1_per_GPa": 2.6, "highest_mode_gruneisen_parameter": 0.22, "least_gruneisen_parameter_of_modes_from_50_cm-1": 0.2, "modes": [{"frequency_cm-1": 28, "symmetry": "E′", "allowed_in": "Raman and infrared", "gruneisen_parameter": null, "slope_cm-1_per_GPa": null, "kinetic_energy_and_motion": "Mo 37%, S 34%, W 29%"}, {"frequency_cm-1": 49, "symmetry": "A2″", "allowed_in": "infrared", "gruneisen_parameter": null, "slope_cm-1_per_GPa": null, "kinetic_energy_and_motion": "Mo 37%, S 33%, W 30%"}, {"frequency_cm-1": 286, "symmetry": "E″", "allowed_in": "Raman", "gruneisen_parameter": 0.25, "slope_cm-1_per_GPa": 1.7, "kinetic_energy_and_motion": "S 100%; stretches Mo–S"}, {"frequency_cm-1": 297, "symmetry": "E″", "allowed_in": "Raman", "gruneisen_parameter": 0.24, "slope_cm-1_per_GPa": 1.8, "kinetic_energy_and_motion": "S 100%; stretches W–S"}, {"frequency_cm-1": 356, "symmetry": "E′", "allowed_in": "Raman and infrared", "gruneisen_parameter": 0.2, "slope_cm-1_per_GPa": 1.7, "kinetic_energy_and_motion": "S 74%, W 26%; stretches W–S"}, {"frequency_cm-1": 384, "symmetry": "E′", "allowed_in": "Raman and infrared", "gruneisen_parameter": 0.21, "slope_cm-1_per_GPa": 1.9, "kinetic_energy_and_motion": "S 60%, Mo 40%; stretches Mo–S"}, {"frequency_cm-1": 412, "symmetry": "A1′", "allowed_in": "Raman", "gruneisen_parameter": 0.22, "slope_cm-1_per_GPa": 2.2, "kinetic_energy_and_motion": "S 100%; stretches Mo–S"}, {"frequency_cm-1": 424, "symmetry": "A1′", "allowed_in": "Raman", "gruneisen_parameter": 0.31, "slope_cm-1_per_GPa": 3.2, "kinetic_energy_and_motion": "S 100%; stretches W–S"}, {"frequency_cm-1": 440, "symmetry": "A2″", "allowed_in": "infrared", "gruneisen_parameter": 0.23, "slope_cm-1_per_GPa": 2.5, "kinetic_energy_and_motion": "S 75%, W 25%; stretches W–S"}, {"frequency_cm-1": 472, "symmetry": "A2″", "allowed_in": "infrared", "gruneisen_parameter": 0.22, "slope_cm-1_per_GPa": 2.6, "kinetic_energy_and_motion": "S 61%, Mo 39%; stretches Mo–S"}], "bulk_modulus_GPa": 41, "percent_change_of_axes_for_1_percent_of_volume": {"a": 0.1, "c": 0.8}}, "ground_state": {"method": "r²SCAN+rVV10", "program": "dft", "energy_above_hull_meV_per_atom": 0, "magnetic_order": "none"}, "notes_on_the_results": {"notes": ["A separate calculation of its harmonic spectrum, by frozen waves, found no imaginary mode at its own wavevectors.", "The remaining notes are on the crystal's structure and ground state.", "The crystal's relaxation began in space group P3m1 with 6 atoms in the primitive cell, and ended within 0.03 Å of the higher symmetry of space group P-6m2.", "At its size, the gap in r²SCAN+rVV10 is typically 20 to 40% too narrow, by our tests, and can be under half the real one."]}, "run_times": {"this_property": ["r²SCAN+rVV10 relaxation in a fixed cell, 3 runs (6 atoms, 432 k-points): from 5 s to 7 s (both of those: 3 steps) on 16 vCPUs (AMD EPYC), summing to 18 s.", "r²SCAN+rVV10 relaxation in a fixed cell, 2 runs (6 atoms, 432 k-points, 2 steps): 7 to 10 s each on 4 vCPUs (AMD EPYC).", "r²SCAN+rVV10 finite-difference Γ-point phonons with their ground state, 3 runs (6 atoms, 243 k-points): 20 to 24 s each on 16 vCPUs (AMD EPYC), summing to 66 s.", "Together these used 24 vCPU-minutes."]}}